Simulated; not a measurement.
{"formula": "Sc3Cu3Sb4", "space_group": "I-43d", "property": "orbital make-up of the electronic states", "method": {"name": "r²SCAN, with Löwdin's projections of the states", "program": "our DFT code", "known_error": "In our tests on 61 crystals, our DFT code and VASP agreed within 0.05 eV on a centre and 1 point on a share nine times in ten, but another choice of orbitals often changes a share by 10 to 60% of itself, and typically moves a centre by 0.1 eV, or by 0.3 for an early metal's d and 0.7 for a metal's p."}, "notes": ["Our DFT code projects the states on free atoms' orbitals, made orthogonal by Löwdin's method, and our own script averages over energy, so counts and shares are approximate.", "A shell's centre is the mean energy of the middle 80% of its filled states, over all its element's atoms, and its marks are the means around their 10% and 90% points. Its count includes its share of the bonds, so a formally empty shell has one too.", "Energies are from the valence-band top, and states are counted down to −12 eV, or −17 for Sc 3d, Sb 5s and Sb 5p. A shell may have gaps between its marks, so its centre is a mean and needn't be a level. Weight in a distant band can pull a mark far out, and the centre too.", "The shares of the highest filled and the lowest empty state are means over any states that are degenerate with them. Those within 0.3 eV can differ, since a flatter band nearby can outweigh that state.", "The rest of the states lies in shells that aren't named, such as most elements' outer s, or in no orbital, as between the atoms. Most metals' empty p shells aren't projected on, so their neighbours' counts and shares take in part of that weight.", "The d shell of Sc is wide enough to take in part of the neighbours' states, so its weight in the filled states can be too high.", "These states are calculated without spin–orbit coupling, which would split Sb 5p."], "caution": "The crystal's structure or ground state is in some doubt; see the notes after the results.", "values": {"filled_shells": {"Sc 3d": {"electrons_per_atom": 1.9, "centre_eV": -2.19, "lower_mark_eV": -6.5, "upper_mark_eV": -0.5}, "Cu 3d": {"electrons_per_atom": 9.7, "centre_eV": -3.8, "lower_mark_eV": -4.6, "upper_mark_eV": -2.8}, "Sb 5s": {"electrons_per_atom": 1.7, "centre_eV": -9.63, "lower_mark_eV": -11.1, "upper_mark_eV": -4.3}, "Sb 5p": {"electrons_per_atom": 3.9, "centre_eV": -3.14, "lower_mark_eV": -5.8, "upper_mark_eV": -0.8}}, "shares_within_0.3_eV_of_the_valence_band_top_percent": {"Sb 5p": 52, "Sc 3d": 33, "Cu 3d": 6, "Sb 5s": 1, "the rest": 7}, "shares_within_0.3_eV_of_the_conduction_band_bottom_percent": {"Sc 3d": 69, "Sb 5p": 12, "Cu 3d": 6, "Sb 5s": 1, "the rest": 12}, "shares_of_the_highest_filled_state_percent": {"Sb 5p": 50, "Sc 3d": 38, "Cu 3d": 4, "Sb 5s": 1, "the rest": 7}, "shares_of_the_lowest_empty_state_percent": {"Sc 3d": 70, "Sb 5p": 10, "Cu 3d": 7, "the rest": 13}}, "structure": {"cell": {"a": 9.282}, "sites": [["Sc", "12a", 0.375, 0, 0.25], ["Cu", "12b", 0.875, 0, 0.25], ["Sb", "16c", 0.0791, 0.0791, 0.0791]], "relaxed_in": "r²SCAN", "starting_structure": "a calculated one from the Alexandria database"}, "ground_state": {"method": "r²SCAN", "program": "our DFT code", "energy_above_hull_meV_per_atom": 50, "magnetic_order": "none"}, "notes_on_the_results": {"notes": ["The remaining notes are on the crystal's structure and ground state.", "The ground state's band edges weren't searched for again with spin–orbit coupling, so its gap with that may be too wide.", "In r²SCAN, a gap as narrow as this crystal's is often half the real one, or less."]}, "run_times": {"this_property": ["Our DFT code, r²SCAN single point with density of states (20 atoms, 5×5×5 k-mesh, 9×9×9 k-mesh for the density of states): 45 s on 16 vCPUs (AMD EPYC)."]}}